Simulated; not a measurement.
{"formula": "Na4P2Se6", "space_group": "C2/m", "property": "relaxed structure and formation energy", "method": {"name": "r²SCAN+rVV10", "program": "dft"}, "notes": ["A learned potential took the relaxation's first steps, and DFT finished it. No distortion of lower symmetry was looked for, except any that an order of spins or orbitals brings, so the crystal may be unstable against one.", "The hull is built from a list of measured and predicted phases of these elements, in the same method. Most of those were relaxed by a learned potential and then loosely by DFT, which in a few left the potential's cell as it was.", "A label such as Na1 counts that element's sites, in the structure's order.", "The formation energy is relative to bcc Na, black P (measured enthalpies usually start from red P or else from white P, which lies higher) and trigonal Se.", "The gap in r²SCAN+rVV10 is typically 20 to 30% too narrow, by our tests."], "values": {"formation_energy_eV_per_atom": -0.843, "energy_above_hull_meV_per_atom": 0, "cohesive_energy_eV_per_atom": 3.16, "band_gap_eV": 2.16, "gap_is_direct": false, "least_direct_gap_eV": 2.4, "density_g_per_cm3": 3.43, "volume_Å3_per_atom": 25.35, "magnetic_order": "none", "dimensions_of_bonding": 3, "is_polar": false, "nearest_neighbours_Å": {"P–Se": 2.18, "Na–Se": 2.95}, "neighbours": {"Na1": "6 Se (2 at 2.95, 2 at 2.96 and 2 at 3.00 Å) [NaSe₆ octahedron, angles 86 to 102°]", "Na2": "6 Se (2 at 2.96, 2 at 2.99 and 2 at 3.08 Å) [NaSe₆ octahedron, angles 75 to 103°]", "P": "3 Se (2 at 2.18 and 1 at 2.19 Å) and 1 P at 2.30 Å", "Se1": "1 P at 2.19 Å and 4 Na (2 at 2.99 and 2 at 3.00 Å)", "Se2": "1 P at 2.18 Å and 4 Na (1 at 2.95, 2 at 2.96 and 1 at 3.08 Å)"}, "shortest_distances_of_other_pairs_Å": {"Na–Na": 3.79}, "lowest_mixture_of_other_formulas": [{"formula": "Na3PSe4", "space_group": "P-42_1c", "share_of_atoms": 0.889, "formation_energy_eV_per_atom": -0.905, "structure_is_by_analogy": true}, {"formula": "PSe", "space_group": "P2_1/c", "share_of_atoms": 0.111, "formation_energy_eV_per_atom": -0.082, "structure_is_from": "the Materials Project"}], "energy_above_that_mixture_meV_per_atom": -29}, "structure": {"cell": {"a": 6.981, "b": 11.715, "c": 7.751, "beta": 106.29}, "sites": [["Na", "4g", 0, 0.1618, 0], ["Na", "4h", 0, 0.3196, 0.5], ["P", "4i", 0.4492, 0, 0.8456], ["Se", "4i", 0.2812, 0, 0.2468], ["Se", "8j", 0.2265, 0.3444, 0.2308]], "relaxed_in": "r²SCAN+rVV10", "before_relaxation": {"source": "a guess, made by putting other elements into another crystal's structure, and relaxing or resizing it with learned potentials", "space_group": "C2/m", "cell": {"a": 7.036, "b": 11.778, "c": 7.833, "beta": 105.77}, "sites": [["Na", "4g", 0, 0.1612, 0], ["Na", "4h", 0, 0.3198, 0.5], ["P", "4i", 0.4497, 0, 0.847], ["Se", "4i", 0.2828, 0, 0.2463], ["Se", "8j", 0.2228, 0.3443, 0.2267]]}}, "notes_on_the_results": {"notes": ["Through its 6 Se, Na1 shares edges with 7 Na, and corners with 4 Na (Na–Se–Na 170°) and 6 P. Through its 6 Se, Na2 shares edges with 7 Na and 2 P, and corners with 4 Na (Na–Se–Na 170°) and 2 P. Through its 3 Se, P shares edges with 2 Na, and corners with 8 Na.", "Another structure of this formula, one from the Materials Project in space group Cmce, lies 5 meV per atom above the crystal, which counts as a tie, and has nearly the same volume.", "The relaxed crystal is itself among the listed phases, one built by analogy with a form of Na₂PS₃.", "No moments survive from a start with parallel spins.", "The band gap is indirect, from the zone-boundary point k = (0, 1, 0) to the zone-boundary point k = (0, 0, 0.5). The least direct gap lies at a point near k = (0.31, 1, −0.07). Here k is in the reciprocal axes of the conventional cell."], "on_the_method": {"known_error": "On compounds with a large volume per atom in our tests, it missed measured formation enthalpies by 0.06 eV per atom and volumes by 1.7% on average. Its competing phases and elements may have used any of our builds. Put on one zero, their energies agreed within 0.13 meV per atom in nine of ten, but about one magnetic run in fifty ended in another state."}}, "run_times": {"relaxation_and_ground_state": ["The learned potential PET-MAD, first guess at the structure, which DFT may not use (12 atoms): 12 s on 4 vCPUs (AMD EPYC).", "r²SCAN+rVV10 single point (12 atoms, 30 k-points, spin-polarised): 26 s on 4 vCPUs (Intel Xeon).", "r²SCAN+rVV10 single point (12 atoms, 160 k-points): 13 s on 16 vCPUs (Intel Xeon).", "r²SCAN+rVV10 relaxation (12 atoms, 30 k-points, 6 steps): 13 s on 16 vCPUs (Intel Xeon).", "r²SCAN+rVV10 single point with band energies (12 atoms, 30 k-points, bands at 76 k-points): 13 s on 16 vCPUs (Intel Xeon).", "r²SCAN+rVV10 single point with band energies, 2 runs (12 atoms, 30 k-points): 19 s (bands at 10 k-points) and 21 s (bands at 30 k-points) on 4 vCPUs (Intel Xeon).", "Together these used 16 vCPU-minutes."]}}